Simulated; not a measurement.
{"formula": "Sc2CF2", "space_group": "P-3m1", "property": "point defect", "of": {"defect": "Zr on Sc's site"}, "method": {"name": "r²SCAN+rVV10 supercell at one k-point, searched from several starting structures in PBEsol, corrected for its size, and set against HSE06's band edges", "program": "VASP 6.6.1, with our DFT code for the band edges and the permittivity, and pydefect 0.10.1 for the correction"}, "notes": ["Charges from +1 to −3 were calculated, in a supercell of 90 atoms whose images lie 9.9 Å apart. There, at one mean-value k-point, away from Γ, VASP relaxed 18 defect structures with PBEsol, and then, with r²SCAN+rVV10, the best at each charge that the defect held. A relaxation stops, often at its first step in the second functional, once it is predicted to gain under 4 meV more in the first or 8 meV in the second, and that gain is counted. One that runs out of steps may have up to 50 meV left. The size correction (after Kumagai and Oba) uses a static permittivity of 10 to 31 by axis.", "The remaining notes are on the crystal's structure and ground state.", "The gap in r²SCAN+rVV10 is typically 20 to 30% too narrow, by our tests."], "caution": "Some of these results are doubtful; see the notes after them.", "structure": {"cell": {"a": 3.302, "c": 6.435}, "sites": [["Sc", "2d", "1/3", "2/3", 0.1954], ["C", "1a", 0, 0, 0], ["F", "2d", "1/3", "2/3", 0.6367]], "relaxed_in": "r²SCAN+rVV10", "starting_structure": "a calculated one from the Open Quantum Materials Database"}, "values": {"host_band_gap_eV": 1.85, "stable_charges": [1, 0], "transition_levels": [{"charges": "+1/0", "above_valence_band_eV": 1.85, "below_conduction_band_eV": 0.01, "kind": "probably a shallow donor"}], "formation_energy_with_fermi_level_at_valence_band_top_eV": {"+1": -0.81, "0": 1.03}, "formation_energy_with_fermi_level_in_mid_gap_eV": 0.11, "growth_for_these_energies": {"favours_the_defect": "most", "chemical_potentials_from_elements_at_0_K_eV": {"Zr": -0.2, "Sc": -0.21}, "in_equilibrium_with": ["solid ScF₃ from the Materials Project", "solid Zr₆C₅ from Alexandria", "solid Zr₃C₂ from OQMD"]}, "unpaired_electrons": {"+1": 0, "0": 1}}, "ground_state": {"method": "r²SCAN+rVV10", "program": "our DFT code", "energy_above_hull_meV_per_atom": 0, "magnetic_order": "none"}, "notes_on_the_results": {"notes": ["Aligned by the mean electrostatic potential, HSE06's valence-band top lies 0.21 eV below r²SCAN+rVV10's, and its conduction-band bottom 0.39 eV above r²SCAN+rVV10's, whose gap is 1.25 eV with the supercell's settings. Unless it is said below, a deep level stays put while those edges move, so its depth changes by that edge's shift.", "At a charge of 0 the electron has a wide orbital made of the band's own states, so that electron's energy is counted from the conduction-band bottom, and moves with it from r²SCAN to HSE06.", "At a charge of +1, it has 3 C at 2.21 Å and 3 F at 2.27 Å, where Sc had 3 F at 2.19 Å and 3 C at 2.28 Å. At a charge of 0, with one unpaired electron, it has 3 C at 2.21 Å and 3 F at 2.27 to 2.30 Å, where Sc had 3 F at 2.19 Å and 3 C at 2.28 Å.", "Where Zr has a partly filled d or f shell, its levels are less sure, since r²SCAN misplaces such a shell. Not every starting structure settled in the search for a distortion that traps an electron at a charge of +1, so a lower state at a charge of 0 may have been missed. At a charge of −1 the extra electrons spread widely from each of the search's usual starting structures that settled in PBEsol, whose conduction band lies too low. So four distorted starting structures were relaxed again at a k-point where that band lies 0.24 eV higher. None gave a settled structure with those electrons localised in the gap. A DX centre isn't ruled out.", "With the Fermi level at the valence-band top, the formation energy is 3.08 eV at a charge of −1. By these runs that charge is never stable, and in a larger cell the defect may not keep it.", "F₂ is taken as no richer than at 1000 K and 1 bar, and all else is at 0 K. With the Fermi level less than 0.81 eV above the valence-band top its energy is below zero, so it would form until it had pushed the Fermi level back.", "The level (+1/0) is probably shallow, since nearly all of its depth is the correction for the cell's size. Only the nearest neighbours are listed, so longer bonds may be left out."], "on_the_method": {"known_error": "Twenty donors' levels were 0.15 eV from measured ones on average, but the seven deeper than 0.1 eV were 0.4 off and the worst 1.4; formation energies were 0.5 eV off for Schottky and Frenkel pairs, nearly all in halides, and a like calculation of neutral oxygen vacancies was 0.8 eV off."}}, "run_times": {"this_property": ["Our DFT code, r²SCAN single point, 2 runs (5 atoms): 3 s (726 k-points) and 4 s (196 k-points) on 4 vCPUs (AMD EPYC).", "Our DFT code, r²SCAN single point with band energies, 2 runs (5 atoms, 196 k-points): 3 s (bands at 132 k-points) and 4 s (bands at 22 k-points) on 4 vCPUs (AMD EPYC).", "Our DFT code, HSE06 single point with band energies (5 atoms, 288 k-points, bands at 1 k-point): 20 s on 16 vCPUs (Intel Xeon).", "Our DFT code, r²SCAN single point with band energies (5 atoms, 375 k-points, bands at 4 k-points): 6 s on 4 vCPUs (Intel Xeon).", "Our DFT code, r²SCAN DFPT Γ-point phonons, permittivity and Born charges with their ground state (5 atoms, 288 k-points, further k-points of its own for the field's response): 47 s on 4 vCPUs (Intel Xeon).", "pydefect, finite-size charge corrections, 21 runs: 2 to 4 s each on 4 vCPUs (Intel Xeon), summing to 58 s.", "Its runs, timed or not, include those on the perfect crystal, and any on an element, but not those behind its hull of competing phases."]}}